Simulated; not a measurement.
{"title": "Diffusion of Mg through MoP, by Mo vacancies", "series": ["Guests in MoP, on the Mo site", "Mg in conducting borides, oxides and phosphides, on a metal's site"], "method": "Plane-wave PAW DFT in our DFT code, in a neutral periodic cell of the ideal crystal, of fixed size, at 0 K, with no zero-point energy or spin–orbit coupling. The learned potential PET-OMat-S 1.0 proposed starting structures, and gives none of the values. r²SCAN relaxed them with quicker settings: a 2×2×2 k-mesh, a smearing of 0.2 eV, coarser grids, larger cores for a host's late metals, and plane waves that fade out around 390 eV. r²SCAN's energies are single points at those structures, on a 5×5×5 mesh (interpolated from a coarser one) with that cutoff at 450 eV and a search for lower electronic and magnetic states, and are extrapolated from a smearing of 0.1 eV to none. PBEsol, RPBE and optB86b-vdW gave single points on the coarse mesh, with spin only where r²SCAN has moments and with those structures stretched to each one's own lattice, and take r²SCAN's correction for the mesh.", "search": "The potential found 8 forms and tried 75 paths between them. r²SCAN then made 9 relaxations, screened the saddles that could matter by single points, and made 6 climbing-image elastic bands, from bent starts. No saddle's vibrations were calculated. The search allows one vacancy, within 5.8 Å of the guest, and at most one host atom on a wrong site, so it leaves out clusters of vacancies. This is diffusion through the perfect lattice, while in a real film grain boundaries are often much faster.", "definitions": "The migration barrier is the highest saddle of the lowest path found on which the guest can travel without end, over the defect's lowest form. The pair has to travel as a whole, so the vacancy must also get round the guest, or leave it and come back. A binding energy is positive where the two attract. The activation energies are the highest saddle over the lone guest on its site, with and without the cost of making the vacancy, and hold at low temperature while few guests are paired. But where a vacancy costs less than the binding energy, most guests on these sites are paired in equilibrium, so the one with equilibrium vacancies counts from the pair, and equals the migration barrier. Clusters aren't allowed for. A guest that prefers another sort of site has to pay that difference too. A removed host atom goes to a reservoir at either of two limits. Each is where the host meets that pure element (body-centred cubic Mo; black P) or, if that comes first, where the other element's vacancies cost nothing. Each method has its own limits, which are named as in r²SCAN. These are outer bounds, which ignore antisites, the host's other compounds and any that the guest would form. A relaxation volume is by how much the defect would swell the crystal at a fixed shape (which the bulk modulus also assumes), and directions are on the conventional cell's three axes.", "known_errors": "Against measurements, the main method's activation energies with equilibrium vacancies, taken at a pure element's chemical potential or midway between the two and not at these records' narrower limits, were 51% off on average (2.25 eV, and at worst 101% too high, for Mo in MoSi₂) for 10 cases in TiC, ZrC, NbC, NiAl, MoSi₂, TiSi₂, CoSi₂ and TiN, and 9 were too high. That misses our mark for the values. The other functionals erred alike. The cell's size and the search's limits explain a part. The rest, which wasn't tested, is probably that real samples are off stoichiometry, and diffuse by clusters of defects or along boundaries. So diffusion in a real film may be many decades faster. The barrier wasn't checked apart from the other terms. In tests, a final mesh 1.6 times as dense moved 9 barriers by 0.01 eV on average (0.4% of their size, and 0.03 eV at most), and 21 vacancies' formation energies by 0.03 eV on average (1.4% of their size, and 0.13 eV at most). Cells of twice the size moved 14 barriers by 0.09 eV on average (3.0% of their size, and 0.39 eV at most), and 12 vacancies' formation energies by 0.07 eV on average (2.3% of their size, and 0.29 eV at most). VASP in our DFT code's place moved 7 barriers by 0.01 eV on average (0.3% of their size, and 0.02 eV at most), and 4 vacancies' formation energies by 0.01 eV on average (0.3% of their size, and 0.02 eV at most). The search can miss a lower path or form. Of 53 routes that a test searched again, twice as hard and with other potentials, 4 ended with a saddle or a resting form over 0.1 eV lower, and 2 with one that much higher, by up to 23% of the barrier. Binding energies are less sure in proportion. The denser mesh moved 7 of them by 0.03 eV on average (9% of their size, and 0.06 eV at most), and the larger cells moved 10 by 0.04 eV (10%, and 0.14 eV at most).", "doubts": ["Some of these results are doubtful; see the notes after them."], "host": {"name": "MoP", "structure": "WC type", "space_group": "P-6m2 (187)", "r²SCAN lattice constants, Å": [3.236, 3.236, 3.181], "r²SCAN bulk modulus, GPa": 233, "supercell": "128 sites, at least 12.73 Å from their images", "formation energy, eV per atom": {"r²SCAN": -0.71, "PBEsol": -0.76, "RPBE": -0.63, "optB86b-vdW": -0.69}, "r²SCAN mean Bader charges, e": {"Mo": 0.81, "P": -0.81}, "r²SCAN chemical potentials, in eV from the pure elements'": {"Mo-rich": {"Mo": 0.0, "P": -1.41}, "P-rich": {"Mo": -1.41, "P": 0.0}}}, "values": {"migration barrier, eV": {"r²SCAN": 3.92, "PBEsol": 4.08, "RPBE": 3.77, "optB86b-vdW": 3.92}, "vacancy's formation energy, eV": {"against pure Mo": {"r²SCAN": 2.31, "PBEsol": 2.41, "RPBE": 2.08, "optB86b-vdW": 2.24}, "Mo-rich": {"r²SCAN": 2.31, "PBEsol": 2.41, "RPBE": 2.08, "optB86b-vdW": 2.24}, "P-rich": {"r²SCAN": 0.9, "PBEsol": 0.88, "RPBE": 0.82, "optB86b-vdW": 0.87}}, "activation energy with equilibrium vacancies, eV": {"Mo-rich": {"r²SCAN": 6.03, "PBEsol": 6.31, "RPBE": 5.64, "optB86b-vdW": 5.96}, "P-rich": {"r²SCAN": 4.62, "PBEsol": 4.79, "RPBE": 4.39, "optB86b-vdW": 4.59}}, "binding energy of the lowest pair, eV": {"r²SCAN": 0.2, "PBEsol": 0.18, "RPBE": 0.2, "optB86b-vdW": 0.19}, "activation energy at a fixed concentration of vacancies, eV": {"r²SCAN": 3.72, "PBEsol": 3.9, "RPBE": 3.57, "optB86b-vdW": 3.73}, "r²SCAN binding energy of a pair 5.6 Å apart, partly with the quicker settings, eV": 0.03, "the path's highest hop that moves the guest": {"in which": "the guest moves 3.1 Å", "its top over the lowest pair, eV": {"r²SCAN": 0.98, "PBEsol": 1.04, "RPBE": 0.94, "optB86b-vdW": 0.98}}, "directions": "That barrier is for travel within the (0 0 1) plane or any equivalent. A vacancy that goes further than 5.8 Å from the guest wasn't tried, and might open more directions at that barrier.", "migration barrier in all three dimensions (an upper bound), eV": {"r²SCAN": 5.45, "PBEsol": 5.74, "RPBE": 5.16, "optB86b-vdW": 5.49}, "agreement": "r²SCAN, PBEsol, RPBE and optB86b-vdW put the migration barrier from 3.77 to 4.08 eV, a spread of 8% of r²SCAN's value."}, "rates": {"about": "Each is log₁₀ of a rate in s⁻¹, as ν exp(−E/kT) with that functional's energy. ν is 4.3 THz, the frequency in a sine-shaped well of the limiting hop's r²SCAN height, length and mass. That leaves out the entropy and the number of equivalent hops, which can add two or more decades, and an error of 0.1 eV is 0.75 decades at 400 °C.", "one pair's passages over the highest saddle": {"100 °C": {"r²SCAN": -40.4, "PBEsol": -42.5, "RPBE": -38.2, "optB86b-vdW": -40.3}, "400 °C": {"r²SCAN": -16.7, "PBEsol": -17.9, "RPBE": -15.6, "optB86b-vdW": -16.7}, "800 °C": {"r²SCAN": -5.8, "PBEsol": -6.5, "RPBE": -5.0, "optB86b-vdW": -5.8}}}, "the lowest form, in r²SCAN": {"form": "The guest is on a site of Mo, 0.09 Å from its centre. Empty site: Mo (3.2 Å from the guest).", "guest's nearest atoms' distances, Å": {"P": [2.54, 2.54, 2.55, 2.55, 2.55, 2.55], "Mo": [3.16, 3.17, 3.17, 3.22, 3.3]}, "guest's Bader charge, e": 1.66, "guest's Bader volume, Å³": 5.1, "guest's moment, μB": 0.0, "relaxation volume, Å³": 3.2, "atoms around the guest (x y z from it, Å)": "P 1.63 -0.94 1.70; P 1.63 -0.94 -1.71; P -1.73 -0.89 1.66; P -1.73 -0.89 -1.66; P -0.04 1.96 -1.64; P -0.04 1.96 1.64; Mo 1.56 -2.75 0.00; Mo -0.06 0.05 -3.17; Mo -0.06 0.05 3.17; Mo -1.70 -2.74 0.00; Mo 1.56 2.91 0.00; Mo -1.68 2.87 0.00; Mo -3.33 0.06 0.00"}, "the highest saddle, in r²SCAN": {"on a hop in which": "an atom of Mo moves 3.24 Å", "that atom's nearest atoms' distances, Å": {"P": [2.25, 2.37, 2.43, 2.66, 2.8], "Mo": [2.62]}, "guest's nearest atoms' distances, Å": {"P": [2.53, 2.54, 2.54, 2.55, 2.56, 2.56], "Mo": [3.12, 3.18, 3.25, 3.26, 3.27]}, "guest's Bader charge, e": 1.65, "guest's Bader volume, Å³": 5.2, "guest's moment, μB": 0.0, "relaxation volume, Å³": 9.9, "atoms around the guest (x y z from it, Å)": "P -1.70 -0.93 -1.64; P 1.41 -0.92 1.90; P 1.61 -0.89 -1.76; P -0.04 1.95 -1.63; P -0.05 1.95 1.65; P -1.72 -0.93 1.65; Mo 2.87 -1.18 0.22; Mo -0.07 0.06 -3.18; Mo -0.16 0.09 3.24; Mo -1.70 -2.78 0.01; Mo 1.57 2.87 0.01; Mo -3.30 0.04 0.01; Mo -1.67 2.86 0.01"}, "path": {"about": "Energies here are r²SCAN's with the quicker settings, over form A, which is the lowest with the final ones. These hops can be repeated without end, and each round advances the guest by 2.8 Å along [1 -1 0] on average.", "forms": {"A": {"energy, eV": 0.0, "form": "The guest is on a site of Mo, 0.09 Å from its centre. Empty site: Mo (3.2 Å from the guest)."}, "B": {"energy, eV": 3.65, "form": "The guest is on a site of Mo, 0.09 Å from its centre. Empty or shared sites: Mo (3.2 Å from the guest), Mo (5.6 Å from the guest). An atom of Mo (4.4 Å from the guest) lies off the sites, 2.27 Å from an atom of P."}, "C": {"energy, eV": 0.21, "form": "The guest is on a site of Mo, 0.0 Å from its centre. Empty site: Mo (5.6 Å from the guest)."}}, "hops": [{"from": "A", "to": "B", "in which": "an atom of Mo moves 1.68 Å", "top, eV": 3.89}, {"from": "B", "to": "C", "in which": "an atom of Mo moves 1.65 Å", "top, eV": 3.86}, {"from": "C", "to": "B", "in which": "an atom of Mo moves 1.65 Å", "top, eV": 3.86}, {"from": "B", "to": "A", "in which": "an atom of Mo moves 1.68 Å", "top, eV": 3.89}, {"from": "A", "to": "A", "in which": "an atom of Mo moves 3.24 Å", "top, eV": 3.88}, {"from": "A", "to": "A", "in which": "the guest moves 3.1 Å", "top, eV": 0.99}]}, "notes_on_the_results": {"doubts": ["The final run for the highest saddle fell 0.07 eV into another electronic or magnetic state, and the atoms weren't relaxed again.", "With the final settings the highest saddle has forces of up to 0.94 eV/Å, so its energy may be a little high.", "The final run for another saddle fell 0.10 eV into another electronic or magnetic state, and the atoms weren't relaxed again."]}, "run_times": ["r²SCAN relaxation of the perfect supercell, in our DFT code (128 atoms): 72 s on 16 vCPUs (AMD EPYC).", "r²SCAN single points at the full cutoff, on the fine mesh with a search for lower electronic states, and on the coarse mesh, in our DFT code (128 atoms): 1,116 s on 16 vCPUs (Intel Xeon).", "single points in PBEsol, RPBE, optB86b-vdW, in our DFT code, 2 runs (127 to 128 atoms): 131 to 164 s each on 8 vCPUs (AMD EPYC).", "relaxations of a reference crystal or molecule in each functional, in our DFT code, 8 runs (1 to 8 atoms): 5 to 62 s each on 8 vCPUs (AMD EPYC).", "a search for forms and paths with the learned potential PET-OMat-S 1.0, which only proposes structures (127 atoms): 874 s on 8 vCPUs (AMD EPYC).", "a stretch of the search for the lowest path, which is many r²SCAN relaxations and elastic bands, in our DFT code (127 atoms): 128 s on one H100.", "r²SCAN single points at the full cutoff, on the fine mesh with a search for lower electronic states, and on the coarse mesh, in our DFT code, 7 runs (127 to 128 atoms): 33 to 76 s each on one H100.", "single points in PBEsol, RPBE, optB86b-vdW, in our DFT code, 2 runs (127 to 128 atoms): 10 to 126 s each on one H100.", "a search for single sites' forms with the learned potential PET-OMat-S 1.0, which only proposes structures, 2 runs (127 to 128 atoms): 56 to 412 s each on 4 vCPUs (AMD EPYC).", "r²SCAN relaxations of one site, in our DFT code, 2 runs (127 to 128 atoms): 73 to 131 s each on 8 vCPUs (AMD EPYC, AMD EPYC 9755).", "r²SCAN single points at the full cutoff, on the fine mesh with a search for lower electronic states, and on the coarse mesh, in our DFT code (127 atoms): 407 s on 32 vCPUs (AMD EPYC)."]}